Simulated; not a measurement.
{"formula": "V2Ru5Rh", "space_group": "I4/mmm", "property": "optical response and colour of a metal", "method": {"name": "r²SCAN", "program": "dft", "known_error": "In our tests on 21 metals, its reflectance near 633 nm missed the measured one by 4 percentage points in the median, but by 19 to 28 in copper, TiN and AuAl₂, and in an earlier test by 38 in VN."}, "notes": ["The spectrum is that of independent particles, without local fields or spin–orbit coupling. The free electrons' damping isn't calculated, but taken as 0.1 eV. The transitions between bands are smeared by 0.1 eV, and their lifetimes, which would smooth peaks and dips, are left out.", "A reflectance is a flat surface's at normal incidence, and the colour is that of its mirror reflection in daylight. They and ε are means over polarisations. The film is free-standing and has that mean ε, and the sunlight is AM1.5G. The sphere is far smaller than the wavelength, and a value for a range is a mean over photon energy. The dip is the lowest clear local minimum from 390 to 750 nm, and its place is only rough.", "The lowest plasmon is taken as the first energy at which ε₁ rises through zero with an ε₂ under 2, or under 5 if that zero is sharp. The strongest peak of energy loss can lie far higher. Over 8 eV ε₁ often grazes zero, so the plasmon can be many eV wide, and another zero could have counted. Its energy hasn't been tested against measurement."], "values": {"unscreened_plasma_energy_of_free_electrons_eV": 7.01, "polarisation_of_plasmon_and_onset": "none, as they are those of the mean ε", "lowest_plasmon_eV": 10.0, "interband_onset_eV": null, "reflectance_percent": {"450 nm": 73, "550 nm": 71, "633 nm": 68, "650 nm": 68}, "permittivity_at_633_nm": {"ε1": -7.4, "ε2": 45}, "dip_in_reflectance": {"wavelength_nm": 650, "reflectance_percent": 68}, "interband_ε2": {"0.5 eV": 117, "0.75 eV": 70, "1 eV": 67, "1.25 eV": 64, "1.5 eV": 48, "2 eV": 45, "3 eV": 26, "5 eV": 7.7}, "plasmonic_quality_−ε1/ε2_at_633_nm": 0.16, "colour_CIELAB": {"L*": 87, "a*": -1, "b*": -2, "C*": 2}, "sunlight_absorbed_by_an_opaque_piece_percent": 26, "daylight_through_a_10_nm_film_percent": 7, "width_of_hyperbolic_range_eV": 0.0, "absorption_of_a_small_sphere_in_water_um2_per_um3": {"400 to 700 nm": 6.3, "700 to 1350 nm": 2.4}, "mean_interband_ε2_from_800_to_2500_nm": 68}, "structure": {"cell": {"a": 5.333, "c": 7.561}, "sites": [["V", "4c", 0, 0.5, 0], ["Ru", "2a", 0, 0, 0], ["Ru", "8f", 0.25, 0.25, 0.25], ["Rh", "2b", 0, 0, 0.5]], "relaxed_in": "r²SCAN", "starting_structure": "a calculated one from the Alexandria database"}, "ground_state": {"method": "r²SCAN", "program": "dft", "energy_above_hull_meV_per_atom": 85, "magnetic_order": "none"}, "notes_on_the_results": {"notes": ["With the transitions between bands, the lowest plasmon lies at 10.00 eV, where the mean ε₁ rises through zero and ε₂, with the free electrons' part, is 0.98.", "The mean ε₂ of the transitions between bands is already over 1 at 0.3 eV, the lowest energy that is looked at, so no onset is given. A clear window, in which it stays under 1 just above the plasmon, is looked for only where the plasmon lies under 5 eV.", "The absorption of a small sphere of it in water has no strong, clear peak between 0.5 and 5 eV, but rises to 40 μm² per μm³ by 5 eV. The sphere's plasmon needs ε₁ near −3.5 and a small ε₂."]}, "run_times": {"this_property": ["r²SCAN single point with independent-particle optics (8 atoms, 8×8×8 k-mesh, 139 bands, k·p interpolation between the k-points): 3.5 min on 4 vCPUs (Intel Xeon)."]}}